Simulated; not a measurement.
{"material": "MnPt₃ on Si(001)", "family": "metallic compounds on silicon and germanium", "design": {"semiconductor": "Si", "face": "(001)", "contact": "MnPt3"}, "method": "Our DFT code. The contact is strained by up to 7% to fit the semiconductor's face, in up to eight orientations. For each, the learned potential PET-MAD searches where the two crystals end and how their outer atoms lie. Cells are ranked by its interface energy plus its energy for straining 1 nm of the contact. The lowest four, of those within 0.4 J/m² of the lowest, are relaxed in r²SCAN with PAW at 480 eV. Each alternates semiconductor and contact, with no vacuum and two interfaces, which are searched separately. Unless the face is polar, its barrier is the mean of the two. The electrostatic potential in the semiconductor's middle places the bulk's HSE06 band edges against r²SCAN's Fermi level, and the result is the mean over the cells. A cell's k-mesh is shifted to leave out the zone's centre and its other high-symmetry points, so that r²SCAN's narrow gap holds the Fermi level back less. VASP supplied the edges' small steps from the k-mesh to the true extrema, and the valence edge's rise by spin–orbit coupling.", "check_against_measurements": {"summary": "This method failed its comparison with measurements on such contacts. Against published barriers of 12 compound contacts on Si and Ge, half of them sputtered nitrides and most with one reading, it was 0.30 eV off (root mean square). The difference between two contacts was 0.36 eV off, which is worse than the 0.26 eV of predicting none, and had the right sign in only 7 of 18 pairs that differ by 0.2 eV or more. Three of the nitrides, including the worst miss, had an amorphous layer at the interface, which the calculation lacks, but it fails without them too. SiGe and interface energies are unchecked. So these values are this method's, and aren't known to be a real contact's.", "properties": {}}, "no_result": "1 of its 1 cells gave no result, as their electrons didn't reach self-consistency, their distances or energies were impossible, or their runs were lost.", "run_times": ["structure search with the learned potential PET-MAD, 2 runs (120 to 161 atoms): 861 to 1,016 s each on 16 vCPUs (AMD EPYC)."]}